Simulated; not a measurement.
{"material": "amorphous Si₃N₄ on InAs", "family": "amorphous insulators on silicon, germanium and other cubic channels", "design": {"channel": "InAs", "host": "Si", "guest": null, "share": 0.1, "nitrogen": 1}, "what": "one periodic stack of amorphous Si₃N₄ and InAs(001), with two interfaces", "formula": "In48As40N124Si87", "method": "A stack is periodic, with two abrupt interfaces on InAs(001), and has no native oxide, interlayer, hydrogen or fixed charge. Both of the channel's faces end in In. The insulator has just enough extra anions to take the electrons of the faces' cut bonds. The insulator was melted and quenched between the faces by the learned potential PET-MAD, with every mass set to 25 u, under restraints that keep the channel whole, its back bonds free of anions, the anions apart and the film unpolarised. Then r²SCAN relaxed it for up to about eight steps at one k-point, with the channel's inner planes held, and lined up the two sides by the potentials at their atoms. The insulator's edges are medians over 4 cells of the glass alone, which PET-MAD quenched and r²SCAN relaxed. They are from PBE0 with 1/ε∞ of exact exchange, in one snapshot of PET-MAD's zero-point and 300 K vibrations. The channel's edges are HSE06's at r²SCAN's lattice, with the valence edge raised as spin–orbit coupling raises r²SCAN's. The code is our DFT code, but for the channel's lattice and spin–orbit shift and the glass's ε∞, which are VASP's.", "check_against_measurements": {"summary": "This method failed its check, against internal photoemission from one group on 12 channels and photoemission from seven groups on silicon. Between channels, a change in the insulator's conduction edge over the channel's valence edge was 0.68 eV off (root mean square), where 0.5 was allowed and predicting no change gives 0.70. A change of insulator was 0.69 eV off for electrons, against 0.64, and 0.87 for holes, against 0.92. Without silica, both were about twice as far off as predicting no change. Against internal photoemission, the conduction edges of insulators other than silica lay 0.5 eV too low on silicon, on average, and 0.5 eV too high on germanium. Barriers for holes were 0.7 eV too high on average, and Al₂O₃'s and HfO₂'s on silicon 0.9 to 2.3 eV too high. Nine of the alloy channels weren't compared, SiGe among them. The channel's gap, which the barrier for electrons subtracts, is unchecked, as are the density, the permittivity and the bonds.", "properties": {}}, "caveats": ["The potential feels no long-range field, and it sets where the ions near the interface end up, and so the interface's dipole. Melting eight pairs again in r²SCAN moved their mean barriers by up to 0.7 eV, and the standard errors leave that out.", "A stack has a gap if r²SCAN gives it over 0.3 eV at its one k-point. The others are averaged in, and the mean is unsound if they are the majority.", "By our own rule, a cell is partly crystallised if its cations' strongest Bragg peak is over half a perfect crystal's. Glassy ones have 0.15 to 0.4 of it, and some lie between.", "The hybrid's gaps of these glasses can miss those of real films by about 2 eV either way. Silica's is 9.9 eV against a measured 8.9 (Afanas'ev and Stesmans, 2000)."], "this_stack": {"electron_barrier_ev": 3.409, "hole_barrier_ev": 1.009, "r2scan_gap_at_one_k_point_ev": 0.167}, "mean_of_all_stacks": {"electron_barrier_ev": 3.179, "hole_barrier_ev": 1.24, "percent_with_a_gap": 50.0}, "partly_crystallised": false, "strongest_bragg_peak_of_the_cations": 0.172, "mean_atom_of_the_channel_faces": {"bonds_to_insulator_anions": 1.75, "bonds_to_insulator_cations": 0.125, "bonds_along_the_face": 0.0, "share_with_under_four_bonds": 0.312}, "largest_force_left_ev_angstrom": 0.176, "quench_ps": 13.8, "structure_from_learned_potential": {"lattice_angstrom": [[12.219, 0.0, 0.0], [0.0, 12.219, 0.0], [0.0, 0.0, 33.418]], "sites_fractional": [["In", 0.0087, 0.0167, 0.4488], ["In", 0.2251, 0.2089, 0.4478], ["In", 0.9727, 0.4895, 0.4427], ["In", 0.2017, 0.7117, 0.4646], ["In", 0.5134, 0.0066, 0.4676], ["In", 0.7518, 0.2276, 0.4646], ["In", 0.517, 0.523, 0.4464], ["In", 0.7877, 0.8004, 0.4572], ["As", 0.1332, 0.3791, 0.4116], ["As", 0.3869, 0.1166, 0.4116], ["As", 0.1285, 0.8646, 0.4125], ["As", 0.367, 0.641, 0.415], ["As", 0.6281, 0.3644, 0.4126], ["As", 0.876, 0.1426, 0.4088], ["As", 0.632, 0.8926, 0.4127], ["As", 0.8639, 0.6406, 0.4075], ["In", 0.0064, 0.2595, 0.3633], ["In", 0.2547, 0.9967, 0.3661], ["In", 0.0025, 0.7516, 0.3635], ["In", 0.2575, 0.5071, 0.3648], ["In", 0.4994, 0.2494, 0.3647], ["In", 0.7524, 0.0067, 0.3646], ["In", 0.5087, 0.7638, 0.3669], ["In", 0.7456, 0.4969, 0.3647], ["As", 0.125, 0.125, 0.3199], ["As", 0.375, 0.375, 0.3199], ["As", 0.125, 0.625, 0.3199], ["As", 0.375, 0.875, 0.3199], ["As", 0.625, 0.125, 0.3199], ["As", 0.875, 0.375, 0.3199], ["As", 0.625, 0.625, 0.3199], ["As", 0.875, 0.875, 0.3199], ["In", 0.0, 0.0, 0.2742], ["In", 0.25, 0.25, 0.2742], ["In", 0.0, 0.5, 0.2742], ["In", 0.25, 0.75, 0.2742], ["In", 0.5, 0.0, 0.2742], ["In", 0.75, 0.25, 0.2742], ["In", 0.5, 0.5, 0.2742], ["In", 0.75, 0.75, 0.2742], ["As", 0.125, 0.375, 0.2285], ["As", 0.375, 0.125, 0.2285], ["As", 0.125, 0.875, 0.2285], ["As", 0.375, 0.625, 0.2285], ["As", 0.625, 0.375, 0.2285], ["As", 0.875, 0.125, 0.2285], ["As", 0.625, 0.875, 0.2285], ["As", 0.875, 0.625, 0.2285], ["In", 0.0, 0.25, 0.1828], ["In", 0.25, 0.0, 0.1828], ["In", 0.0, 0.75, 0.1828], ["In", 0.25, 0.5, 0.1828], ["In", 0.5, 0.25, 0.1828], ["In", 0.75, 0.0, 0.1828], ["In", 0.5, 0.75, 0.1828], ["In", 0.75, 0.5, 0.1828], ["As", 0.125, 0.125, 0.1371], ["As", 0.375, 0.375, 0.1371], ["As", 0.125, 0.625, 0.1371], ["As", 0.375, 0.875, 0.1371], ["As", 0.625, 0.125, 0.1371], ["As", 0.875, 0.375, 0.1371], ["As", 0.625, 0.625, 0.1371], ["As", 0.875, 0.875, 0.1371], ["In", 0.9928, 0.0119, 0.0941], ["In", 0.2486, 0.251, 0.0922], ["In", 0.9989, 0.4994, 0.0845], ["In", 0.2433, 0.7563, 0.0932], ["In", 0.4984, 0.9997, 0.0901], ["In", 0.7477, 0.2528, 0.0912], ["In", 0.4868, 0.5149, 0.0933], ["In", 0.7462, 0.7492, 0.0895], ["As", 0.1387, 0.3703, 0.0432], ["As", 0.3767, 0.1307, 0.0457], ["As", 0.1251, 0.8934, 0.0523], ["As", 0.3943, 0.6684, 0.0491], ["As", 0.6143, 0.3878, 0.05], ["As", 0.8863, 0.1441, 0.0467], ["As", 0.6281, 0.8838, 0.0419], ["As", 0.8597, 0.6333, 0.038], ["In", 0.0045, 0.237, 0.9859], ["In", 0.2305, 0.0271, 0.0027], ["In", 0.9598, 0.8233, 0.0084], ["In", 0.2687, 0.5346, 0.0133], ["In", 0.4789, 0.2855, 0.0041], ["In", 0.7921, 0.9877, 0.0051], ["In", 0.5274, 0.7731, 0.985], ["In", 0.6924, 0.5262, 0.996], ["Si", 0.4747, 0.5515, 0.9376], ["N", 0.1403, 0.4948, 0.7318], ["N", 0.7896, 0.5404, 0.7957], ["N", 0.8421, 0.1631, 0.6942], ["N", 0.1931, 0.7969, 0.6463], ["N", 0.0538, 0.5874, 0.7963], ["N", 0.5468, 0.4689, 0.9034], ["N", 0.1199, 0.7847, 0.5688], ["N", 0.1954, 0.2026, 0.6364], ["Si", 0.0341, 0.5324, 0.5307], ["N", 0.3978, 0.9823, 0.869], ["Si", 0.4076, 0.1792, 0.9191], ["Si", 0.0185, 0.4252, 0.721], ["Si", 0.1284, 0.6223, 0.7542], ["N", 0.909, 0.874, 0.8762], ["N", 0.9179, 0.6603, 0.8573], ["Si", 0.0049, 0.339, 0.5828], ["N", 0.7227, 0.6223, 0.7222], ["Si", 0.1908, 0.7736, 0.6943], ["N", 0.8422, 0.6164, 0.6423], ["N", 0.0988, 0.2127, 0.789], ["N", 0.0788, 0.7187, 0.7217], ["Si", 0.3339, 0.9358, 0.6884], ["Si", 0.8371, 0.7553, 0.8769], ["Si", 0.295, 0.3845, 0.9377], ["N", 0.8869, 0.2572, 0.9352], ["N", 0.8946, 0.4897, 0.7156], ["N", 0.0164, 0.4509, 0.8629], ["Si", 0.5965, 0.688, 0.7178], ["N", 0.3123, 0.3325, 0.7609], ["Si", 0.1228, 0.9879, 0.7305], ["Si", 0.0505, 0.906, 0.8584], ["Si", 0.978, 0.1358, 0.8538], ["N", 0.0554, 0.3105, 0.6947], ["Si", 0.9274, 0.5424, 0.8848], ["N", 0.6207, 0.8195, 0.7052], ["Si", 0.605, 0.2422, 0.8597], ["N", 0.6168, 0.1858, 0.7368], ["N", 0.4439, 0.1175, 0.5134], ["Si", 0.5496, 0.1934, 0.6166], ["Si", 0.6689, 0.8907, 0.8009], ["N", 0.4405, 0.0912, 0.7942], ["N", 0.8965, 0.1873, 0.8141], ["Si", 0.2192, 0.2808, 0.7935], ["N", 0.7508, 0.5499, 0.5569], ["Si", 0.9913, 0.7008, 0.8142], ["Si", 0.6596, 0.6296, 0.5303], ["N", 0.937, 0.42, 0.9818], ["Si", 0.118, 0.4833, 0.8986], ["N", 0.0911, 0.4082, 0.5446], ["N", 0.6627, 0.1182, 0.503], ["N", 0.8898, 0.9246, 0.4798], ["N", 0.9708, 0.3849, 0.7745], ["N", 0.2736, 0.1384, 0.9084], ["N", 0.0357, 0.002, 0.5402], ["N", 0.0833, 0.0888, 0.696], ["Si", 0.3533, 0.0492, 0.5409], ["Si", 0.3859, 0.9855, 0.6203], ["Si", 0.8286, 0.4432, 0.5335], ["N", 0.2777, 0.0138, 0.6522], ["N", 0.6181, 0.1441, 0.5752], ["N", 0.5125, 0.6313, 0.6823], ["N", 0.4268, 0.6215, 0.8947], ["N", 0.2227, 0.7217, 0.926], ["N", 0.2688, 0.3538, 0.8855], ["Si", 0.6206, 0.4059, 0.5179], ["Si", 0.3395, 0.5509, 0.615], ["Si", 0.1434, 0.0815, 0.9191], ["N", 0.0996, 0.3931, 0.6181], ["N", 0.7306, 0.3665, 0.7646], ["N", 0.1137, 0.5942, 0.9927], ["Si", 0.3669, 0.6613, 0.7456], ["N", 0.3502, 0.4759, 0.6589], ["N", 0.5593, 0.6123, 0.971], ["Si", 0.9723, 0.1812, 0.7055], ["Si", 0.8391, 0.4477, 0.761], ["N", 0.4366, 0.5193, 0.5766], ["N", 0.67, 0.3691, 0.8535], ["Si", 0.7851, 0.6636, 0.7689], ["Si", 0.4114, 0.9516, 0.9225], ["Si", 0.6201, 0.3559, 0.6548], ["Si", 0.5679, 0.9445, 0.7189], ["Si", 0.2904, 0.201, 0.5981], ["N", 0.69, 0.7407, 0.5022], ["N", 0.6688, 0.9202, 0.5552], ["N", 0.765, 0.8429, 0.6311], ["N", 0.6945, 0.7555, 0.7907], ["N", 0.223, 0.5609, 0.5871], ["N", 0.5008, 0.8421, 0.9247], ["Si", 0.4921, 0.5341, 0.8616], ["Si", 0.7066, 0.1423, 0.6933], ["N", 0.428, 0.9799, 0.7237], ["Si", 0.5547, 0.1824, 0.5308], ["N", 0.0684, 0.8069, 0.96], ["N", 0.3351, 0.8839, 0.7963], ["N", 0.4856, 0.0694, 0.9376], ["N", 0.0494, 0.0266, 0.8314], ["Si", 0.0506, 0.4552, 0.813], ["N", 0.3225, 0.7116, 0.7008], ["Si", 0.734, 0.8797, 0.6805], ["N", 0.7123, 0.7444, 0.8912], ["Si", 0.3548, 0.999, 0.7675], ["N", 0.6363, 0.2125, 0.6567], ["Si", 0.2971, 0.6677, 0.8884], ["N", 0.3339, 0.7217, 0.5405], ["N", 0.5867, 0.5311, 0.5036], ["N", 0.9063, 0.7366, 0.7747], ["Si", 0.7835, 0.8876, 0.5835], ["N", 0.5896, 0.5739, 0.8281], ["Si", 0.203, 0.6762, 0.5553], ["Si", 0.2633, 0.4287, 0.7257], ["N", 0.393, 0.4759, 0.8282], ["Si", 0.4622, 0.5002, 0.6916], ["N", 0.1055, 0.1021, 0.967], ["Si", 0.4142, 0.4234, 0.7806], ["Si", 0.2125, 0.2277, 0.8766], ["Si", 0.1515, 0.0909, 0.8048], ["N", 0.3783, 0.5134, 0.7382], ["Si", 0.9862, 0.741, 0.5752], ["N", 0.4999, 0.6932, 0.7612], ["Si", 0.9686, 0.2359, 0.7726], ["N", 0.2155, 0.5585, 0.8738], ["N", 0.3927, 0.9419, 0.573], ["N", 0.7683, 0.9713, 0.8222], ["N", 0.1358, 0.6211, 0.5131], ["Si", 0.1896, 0.4252, 0.5799], ["N", 0.543, 0.3818, 0.7828], ["Si", 0.8425, 0.3862, 0.946], ["Si", 0.1031, 0.8534, 0.6169], ["N", 0.7344, 0.0804, 0.9571], ["N", 0.3855, 0.2817, 0.952], ["N", 0.6489, 0.1604, 0.8198], ["Si", 0.0516, 0.4857, 0.97], ["N", 0.5204, 0.324, 0.5336], ["N", 0.9892, 0.2059, 0.5837], ["Si", 0.1511, 0.0755, 0.6505], ["N", 0.8589, 0.8134, 0.697], ["N", 0.4834, 0.8649, 0.5044], ["N", 0.0121, 0.9299, 0.7486], ["Si", 0.7991, 0.9636, 0.8727], ["Si", 0.1542, 0.3238, 0.6563], ["N", 0.2505, 0.6742, 0.7759], ["N", 0.6106, 0.9744, 0.7677], ["Si", 0.3967, 0.1102, 0.8422], ["N", 0.9261, 0.4926, 0.5013], ["Si", 0.6096, 0.3284, 0.7417], ["N", 0.4651, 0.2067, 0.8702], ["N", 0.1495, 0.4094, 0.9422], ["N", 0.0263, 0.5741, 0.9241], ["N", 0.6618, 0.1915, 0.9027], ["Si", 0.6242, 0.0678, 0.9253], ["Si", 0.4439, 0.6597, 0.5697], ["N", 0.1287, 0.9466, 0.8988], ["N", 0.3564, 0.496, 0.9576], ["Si", 0.7917, 0.1687, 0.9226], ["N", 0.8833, 0.412, 0.5806], ["N", 0.5456, 0.3906, 0.6999], ["Si", 0.5728, 0.6983, 0.8062], ["N", 0.4276, 0.877, 0.655], ["N", 0.9699, 0.6052, 0.5702], ["N", 0.6712, 0.9592, 0.8951], ["Si", 0.5773, 0.1104, 0.778], ["Si", 0.4155, 0.7352, 0.6613], ["Si", 0.1607, 0.0458, 0.5226], ["Si", 0.7044, 0.0574, 0.5499], ["N", 0.7028, 0.3889, 0.9533], ["N", 0.4188, 0.1329, 0.6123], ["N", 0.2605, 0.1747, 0.8301], ["N", 0.2961, 0.9294, 0.9518], ["N", 0.8501, 0.096, 0.8775], ["Si", 0.1832, 0.8572, 0.9347], ["N", 0.841, 0.0213, 0.5681], ["N", 0.7245, 0.4399, 0.6573], ["Si", 0.3637, 0.8582, 0.5316], ["Si", 0.665, 0.4486, 0.807], ["N", 0.2205, 0.0475, 0.7651], ["Si", 0.9634, 0.8106, 0.7342], ["N", 0.1225, 0.1163, 0.481], ["Si", 0.598, 0.8206, 0.5286], ["N", 0.7439, 0.3523, 0.5107], ["N", 0.3898, 0.6797, 0.617], ["N", 0.0802, 0.1831, 0.8853], ["N", 0.2226, 0.8965, 0.7162], ["N", 0.0703, 0.9988, 0.6177], ["N", 0.9823, 0.7838, 0.6238], ["Si", 0.7798, 0.1151, 0.8248], ["N", 0.6708, 0.0054, 0.6893], ["N", 0.548, 0.8228, 0.8377], ["Si", 0.8715, 0.7558, 0.6496], ["Si", 0.4484, 0.3822, 0.5763], ["Si", 0.6814, 0.4315, 0.903], ["Si", 0.4058, 0.8657, 0.8402], ["N", 0.1788, 0.3994, 0.8157], ["N", 0.2425, 0.1203, 0.5585], ["Si", 0.2706, 0.4522, 0.8486], ["Si", 0.6066, 0.8337, 0.8908], ["N", 0.529, 0.3352, 0.6143], ["N", 0.8827, 0.8195, 0.5553], ["N", 0.2728, 0.3938, 0.6765], ["Si", 0.9186, 0.9345, 0.528], ["N", 0.0955, 0.7971, 0.8277], ["N", 0.568, 0.7081, 0.5593], ["Si", 0.8563, 0.5478, 0.5953], ["Si", 0.9883, 0.074, 0.5822], ["N", 0.315, 0.763, 0.8522], ["N", 0.271, 0.9535, 0.5122], ["Si", 0.2368, 0.7817, 0.8099], ["Si", 0.7879, 0.5373, 0.6819], ["N", 0.818, 0.4842, 0.9052], ["Si", 0.1079, 0.6769, 0.9517], ["N", 0.3107, 0.3383, 0.5829]]}, "structure_after_r2scan": {"lattice_angstrom": [[12.219, 0.0, 0.0], [0.0, 12.219, 0.0], [0.0, 0.0, 33.418]], "sites_fractional": [["In", 0.0095, 0.0054, 0.4491], ["In", 0.2312, 0.1986, 0.4513], ["In", 0.977, 0.4805, 0.4413], ["In", 0.2155, 0.6978, 0.4683], ["In", 0.5164, 0.9939, 0.4689], ["In", 0.749, 0.212, 0.4637], ["In", 0.5148, 0.5025, 0.4454], ["In", 0.7896, 0.7853, 0.4573], ["As", 0.1389, 0.3699, 0.4123], ["As", 0.3894, 0.1081, 0.4119], ["As", 0.1335, 0.8531, 0.4146], ["As", 0.3706, 0.6316, 0.4148], ["As", 0.6296, 0.3514, 0.4105], ["As", 0.8792, 0.1337, 0.4086], ["As", 0.6344, 0.8845, 0.4131], ["As", 0.8669, 0.6321, 0.4068], ["In", 0.0057, 0.257, 0.3641], ["In", 0.251, 0.9917, 0.3678], ["In", 0.0033, 0.7512, 0.3645], ["In", 0.2548, 0.5038, 0.3653], ["In", 0.4943, 0.2439, 0.3644], ["In", 0.7509, 0.0036, 0.3652], ["In", 0.5073, 0.7607, 0.3678], ["In", 0.7429, 0.4929, 0.365], ["As", 0.125, 0.125, 0.3199], ["As", 0.375, 0.375, 0.3199], ["As", 0.125, 0.625, 0.3199], ["As", 0.375, 0.875, 0.3199], ["As", 0.625, 0.125, 0.3199], ["As", 0.875, 0.375, 0.3199], ["As", 0.625, 0.625, 0.3199], ["As", 0.875, 0.875, 0.3199], ["In", 0.0, 0.0, 0.2742], ["In", 0.25, 0.25, 0.2742], ["In", 0.0, 0.5, 0.2742], ["In", 0.25, 0.75, 0.2742], ["In", 0.5, 0.0, 0.2742], ["In", 0.75, 0.25, 0.2742], ["In", 0.5, 0.5, 0.2742], ["In", 0.75, 0.75, 0.2742], ["As", 0.125, 0.375, 0.2285], ["As", 0.375, 0.125, 0.2285], ["As", 0.125, 0.875, 0.2285], ["As", 0.375, 0.625, 0.2285], ["As", 0.625, 0.375, 0.2285], ["As", 0.875, 0.125, 0.2285], ["As", 0.625, 0.875, 0.2285], ["As", 0.875, 0.625, 0.2285], ["In", 0.0, 0.25, 0.1828], ["In", 0.25, 0.0, 0.1828], ["In", 0.0, 0.75, 0.1828], ["In", 0.25, 0.5, 0.1828], ["In", 0.5, 0.25, 0.1828], ["In", 0.75, 0.0, 0.1828], ["In", 0.5, 0.75, 0.1828], ["In", 0.75, 0.5, 0.1828], ["As", 0.125, 0.125, 0.1371], ["As", 0.375, 0.375, 0.1371], ["As", 0.125, 0.625, 0.1371], ["As", 0.375, 0.875, 0.1371], ["As", 0.625, 0.125, 0.1371], ["As", 0.875, 0.375, 0.1371], ["As", 0.625, 0.625, 0.1371], ["As", 0.875, 0.875, 0.1371], ["In", 0.9949, 0.0068, 0.0938], ["In", 0.2521, 0.2473, 0.0917], ["In", 0.0023, 0.4919, 0.0867], ["In", 0.2489, 0.7528, 0.0939], ["In", 0.4989, 0.9983, 0.0902], ["In", 0.7492, 0.252, 0.0917], ["In", 0.4885, 0.513, 0.0922], ["In", 0.7497, 0.7468, 0.09], ["As", 0.1352, 0.3636, 0.0428], ["As", 0.377, 0.1245, 0.0439], ["As", 0.1293, 0.8871, 0.0525], ["As", 0.3906, 0.6619, 0.0462], ["As", 0.6119, 0.3797, 0.0494], ["As", 0.8915, 0.1441, 0.0461], ["As", 0.6206, 0.8709, 0.0412], ["As", 0.8519, 0.6122, 0.0408], ["In", 0.0048, 0.2239, 0.9807], ["In", 0.2327, 0.0166, 0.0003], ["In", 0.0105, 0.742, 0.0172], ["In", 0.2661, 0.521, 0.0122], ["In", 0.4806, 0.2784, 0.0007], ["In", 0.7553, 0.014, 0.0124], ["In", 0.5139, 0.7577, 0.9827], ["In", 0.6846, 0.5097, 0.9929], ["Si", 0.4702, 0.5347, 0.9359], ["N", 0.1374, 0.475, 0.7304], ["N", 0.7844, 0.5204, 0.7939], ["N", 0.8397, 0.1423, 0.692], ["N", 0.1904, 0.7747, 0.6445], ["N", 0.0503, 0.5682, 0.795], ["N", 0.5439, 0.4529, 0.9022], ["N", 0.1153, 0.7635, 0.5674], ["N", 0.1934, 0.1827, 0.6352], ["Si", 0.0324, 0.5125, 0.5301], ["N", 0.3926, 0.9638, 0.8671], ["Si", 0.4043, 0.1621, 0.9172], ["Si", 0.0157, 0.4048, 0.7198], ["Si", 0.1249, 0.6026, 0.7527], ["N", 0.9058, 0.8554, 0.8746], ["N", 0.9132, 0.6408, 0.8557], ["Si", 0.0047, 0.317, 0.5813], ["N", 0.7194, 0.6026, 0.7206], ["Si", 0.1874, 0.7533, 0.6925], ["N", 0.838, 0.5959, 0.6407], ["N", 0.0948, 0.1939, 0.7883], ["N", 0.0751, 0.6985, 0.72], ["Si", 0.3309, 0.9154, 0.6869], ["Si", 0.8339, 0.7363, 0.8759], ["Si", 0.2899, 0.3676, 0.9371], ["N", 0.881, 0.2405, 0.9334], ["N", 0.8906, 0.4683, 0.7141], ["N", 0.0116, 0.4308, 0.8615], ["Si", 0.5934, 0.6685, 0.7163], ["N", 0.3095, 0.3126, 0.7596], ["Si", 0.1194, 0.9676, 0.7289], ["Si", 0.0461, 0.8876, 0.8569], ["Si", 0.9741, 0.1173, 0.8522], ["N", 0.053, 0.2906, 0.6936], ["Si", 0.9227, 0.5226, 0.883], ["N", 0.6181, 0.8, 0.7036], ["Si", 0.6008, 0.2236, 0.8578], ["N", 0.6136, 0.1651, 0.7352], ["N", 0.4429, 0.1052, 0.5131], ["Si", 0.548, 0.1741, 0.6158], ["Si", 0.6678, 0.8717, 0.7987], ["N", 0.4367, 0.0719, 0.7926], ["N", 0.8923, 0.1691, 0.8128], ["Si", 0.2151, 0.2623, 0.792], ["N", 0.7375, 0.516, 0.5537], ["Si", 0.9875, 0.6821, 0.8127], ["Si", 0.6541, 0.6107, 0.5273], ["N", 0.9326, 0.4036, 0.9802], ["Si", 0.1151, 0.4611, 0.8968], ["N", 0.0897, 0.3875, 0.5429], ["N", 0.6608, 0.1009, 0.502], ["N", 0.8895, 0.9117, 0.4785], ["N", 0.9678, 0.3656, 0.7734], ["N", 0.2702, 0.121, 0.9068], ["N", 0.0361, 0.9833, 0.5383], ["N", 0.0805, 0.0692, 0.6946], ["Si", 0.3548, 0.0336, 0.5411], ["Si", 0.3844, 0.9651, 0.6193], ["Si", 0.8325, 0.4198, 0.5305], ["N", 0.2757, 0.9933, 0.6504], ["N", 0.6181, 0.1256, 0.5744], ["N", 0.5096, 0.6112, 0.6808], ["N", 0.4203, 0.6018, 0.8933], ["N", 0.217, 0.7066, 0.923], ["N", 0.257, 0.3385, 0.8851], ["Si", 0.6305, 0.3981, 0.5231], ["Si", 0.3386, 0.531, 0.6138], ["Si", 0.1402, 0.0639, 0.9175], ["N", 0.0976, 0.3715, 0.6165], ["N", 0.728, 0.345, 0.7632], ["N", 0.1066, 0.5862, 0.9907], ["Si", 0.3638, 0.6417, 0.7441], ["N", 0.3489, 0.4566, 0.6575], ["N", 0.5549, 0.5986, 0.9685], ["Si", 0.9689, 0.1607, 0.7047], ["Si", 0.8358, 0.4268, 0.7598], ["N", 0.4348, 0.5002, 0.5747], ["N", 0.6654, 0.3505, 0.8521], ["Si", 0.7817, 0.6438, 0.7674], ["Si", 0.4067, 0.9343, 0.9203], ["Si", 0.6185, 0.3359, 0.6536], ["Si", 0.5651, 0.9254, 0.7174], ["Si", 0.2888, 0.1823, 0.5975], ["N", 0.6887, 0.7225, 0.5005], ["N", 0.6682, 0.9018, 0.5531], ["N", 0.7623, 0.8229, 0.6293], ["N", 0.6913, 0.7364, 0.7892], ["N", 0.2217, 0.5399, 0.5859], ["N", 0.495, 0.8241, 0.9226], ["Si", 0.488, 0.5157, 0.8602], ["Si", 0.7052, 0.1217, 0.6917], ["N", 0.425, 0.9589, 0.7222], ["Si", 0.5554, 0.1694, 0.5306], ["N", 0.0604, 0.7896, 0.9585], ["N", 0.3318, 0.8645, 0.7946], ["N", 0.4814, 0.0516, 0.9357], ["N", 0.0455, 0.0084, 0.8301], ["Si", 0.0468, 0.4363, 0.8115], ["N", 0.3195, 0.6919, 0.6992], ["Si", 0.7311, 0.8597, 0.6789], ["N", 0.7088, 0.7271, 0.89], ["Si", 0.351, 0.9793, 0.7657], ["N", 0.6347, 0.193, 0.6555], ["Si", 0.2917, 0.6497, 0.886], ["N", 0.3305, 0.7039, 0.5386], ["N", 0.5856, 0.5123, 0.5007], ["N", 0.9028, 0.7167, 0.7732], ["Si", 0.7823, 0.868, 0.5817], ["N", 0.5848, 0.5551, 0.8265], ["Si", 0.2, 0.6558, 0.5553], ["Si", 0.2604, 0.4086, 0.7241], ["N", 0.3896, 0.4549, 0.8271], ["Si", 0.4602, 0.4803, 0.6905], ["N", 0.104, 0.0871, 0.9657], ["Si", 0.4109, 0.4037, 0.7792], ["Si", 0.208, 0.2092, 0.8749], ["Si", 0.1477, 0.0717, 0.8032], ["N", 0.3757, 0.4936, 0.7368], ["Si", 0.9812, 0.7195, 0.5738], ["N", 0.4969, 0.6737, 0.7595], ["Si", 0.9649, 0.2162, 0.7714], ["N", 0.2098, 0.5409, 0.872], ["N", 0.393, 0.9228, 0.5718], ["N", 0.7659, 0.9526, 0.8206], ["N", 0.1351, 0.6004, 0.5125], ["Si", 0.188, 0.4044, 0.5786], ["N", 0.5401, 0.3635, 0.7811], ["Si", 0.8371, 0.369, 0.945], ["Si", 0.0996, 0.8319, 0.6158], ["N", 0.7311, 0.0605, 0.9546], ["N", 0.3813, 0.2648, 0.95], ["N", 0.6447, 0.1409, 0.8184], ["Si", 0.046, 0.4718, 0.9692], ["N", 0.526, 0.3107, 0.5336], ["N", 0.9896, 0.1845, 0.5812], ["Si", 0.1493, 0.0553, 0.6494], ["N", 0.8562, 0.7944, 0.6952], ["N", 0.4825, 0.8468, 0.5023], ["N", 0.01, 0.9092, 0.7476], ["Si", 0.7949, 0.9439, 0.8711], ["Si", 0.152, 0.3036, 0.6553], ["N", 0.247, 0.655, 0.7742], ["N", 0.6077, 0.9551, 0.7661], ["Si", 0.3927, 0.0913, 0.8404], ["N", 0.9267, 0.475, 0.499], ["Si", 0.6072, 0.3073, 0.7405], ["N", 0.4607, 0.1887, 0.8683], ["N", 0.1455, 0.3952, 0.9427], ["N", 0.0225, 0.5549, 0.9224], ["N", 0.6578, 0.1733, 0.9008], ["Si", 0.6194, 0.049, 0.9229], ["Si", 0.4419, 0.6401, 0.5682], ["N", 0.1241, 0.9291, 0.8978], ["N", 0.3539, 0.4781, 0.9574], ["Si", 0.7877, 0.1506, 0.9202], ["N", 0.8824, 0.3891, 0.578], ["N", 0.5459, 0.372, 0.6985], ["Si", 0.5691, 0.6798, 0.8046], ["N", 0.4252, 0.857, 0.6534], ["N", 0.9599, 0.5839, 0.5684], ["N", 0.6657, 0.9411, 0.8929], ["Si", 0.5734, 0.0906, 0.7764], ["Si", 0.4128, 0.7155, 0.66], ["Si", 0.1618, 0.029, 0.5221], ["Si", 0.7034, 0.0394, 0.5491], ["N", 0.6969, 0.3704, 0.952], ["N", 0.4172, 0.1129, 0.6101], ["N", 0.2571, 0.1569, 0.8287], ["N", 0.2919, 0.9129, 0.9506], ["N", 0.8457, 0.0776, 0.876], ["Si", 0.1779, 0.8411, 0.9339], ["N", 0.8407, 0.0016, 0.5664], ["N", 0.7228, 0.4218, 0.6536], ["Si", 0.3633, 0.8416, 0.5303], ["Si", 0.6615, 0.4288, 0.8053], ["N", 0.2169, 0.0282, 0.7637], ["Si", 0.9607, 0.7908, 0.7329], ["N", 0.1238, 0.1034, 0.481], ["Si", 0.5965, 0.8026, 0.5271], ["N", 0.7448, 0.334, 0.5077], ["N", 0.3894, 0.6601, 0.6154], ["N", 0.0762, 0.1644, 0.884], ["N", 0.219, 0.8766, 0.7143], ["N", 0.0694, 0.9776, 0.6162], ["N", 0.9785, 0.7625, 0.6222], ["Si", 0.7757, 0.0963, 0.8234], ["N", 0.668, 0.9852, 0.6876], ["N", 0.5438, 0.8031, 0.8363], ["Si", 0.8682, 0.7354, 0.6482], ["Si", 0.4475, 0.3632, 0.5752], ["Si", 0.6768, 0.4127, 0.9011], ["Si", 0.4023, 0.8468, 0.8384], ["N", 0.175, 0.381, 0.814], ["N", 0.2418, 0.1016, 0.5579], ["Si", 0.2662, 0.4348, 0.847], ["Si", 0.6023, 0.8147, 0.8889], ["N", 0.5272, 0.3155, 0.6133], ["N", 0.8804, 0.8, 0.5529], ["N", 0.2701, 0.3746, 0.6748], ["Si", 0.9184, 0.9166, 0.527], ["N", 0.0919, 0.7784, 0.8264], ["N", 0.5654, 0.6891, 0.5569], ["Si", 0.8494, 0.5209, 0.595], ["Si", 0.9887, 0.0527, 0.5812], ["N", 0.3123, 0.7431, 0.8498], ["N", 0.2725, 0.9381, 0.5107], ["Si", 0.233, 0.7631, 0.8079], ["Si", 0.7842, 0.5171, 0.6805], ["N", 0.8131, 0.4657, 0.904], ["Si", 0.1012, 0.6612, 0.9465], ["N", 0.3096, 0.3188, 0.5811]]}, "definitions": "The barrier for holes is the channel's valence edge less the insulator's, and that for electrons is the insulator's conduction edge less the channel's. By our own rule, the glass's valence edge passes over one filled level for every 20 anions, which in oxides usually puts it 0.2 to 0.7 eV under the highest, and with nitrogen can put it further. Its conduction edge passes over up to as many empty levels that are spread over fewer than ten atoms.", "run_times": ["r²SCAN and HSE06 on the channel's crystal in our DFT code (8 atoms): 52 s on 16 vCPUs (AMD EPYC).", "melt, quench and vibrations of the glass with PET-MAD, 6 runs (133 atoms): 1,193 to 2,616 s each on 4 vCPUs (AMD EPYC, Intel Xeon).", "r²SCAN relaxation of the glass in our DFT code, 4 runs (133 atoms): 79 to 290 s each on 16 vCPUs (AMD EPYC, Intel Xeon).", "levels of the glass in our DFT code, once with HSE06 and twice with dielectric-dependent PBE0, 4 runs (133 atoms): 159 to 554 s each on 16 vCPUs (AMD EPYC).", "r²SCAN relaxation of the glass in our DFT code, with no result, 2 runs: 426 to 489 s each on 16 vCPUs (AMD EPYC, Intel Xeon).", "melt and quench of the insulator on the channel with PET-MAD, 10 runs (299 atoms): 813 to 1,585 s each on 16 vCPUs (Intel Xeon).", "r²SCAN relaxation of the stack in our DFT code, 10 runs (299 atoms): 333 to 717 s each on 16 vCPUs (AMD EPYC, Intel Xeon)."]}